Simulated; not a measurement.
{"formula": "Sc12HfIn3", "space_group": "P4/mmm", "property": "Bader charges", "method": {"name": "r²SCAN, with Bader's analysis of the density", "program": "our DFT code", "known_error": "In our tests on over 100 crystals, our DFT code's and VASP's mean charges of an element differed by 0.01 e in the median, and by about 0.3 e at most, in perchlorates, where our DFT code's match a calculation with all the electrons."}, "notes": ["Sites are numbered by element in the order of the structure's list, and are given only where an element's atoms differ by 0.05 e or more.", "A Bader charge is not an oxidation state: in a salt it's usually smaller, and in an alloy it also counts how the atoms share the space.", "Our own script averages the atoms' charges, and gives any maximum of the density on a bond between two like atoms of a non-metal or metalloid to those atoms.", "Electrons between the atoms, as in an electride, count as an atom's unless the density has a maximum there.", "The values leave out spin–orbit coupling.", "The remaining notes are on the crystal's structure and ground state.", "r²SCAN can give a metal moments that are too large, or that the real one lacks, and can choose the wrong order."], "caution": "The crystal's structure or ground state is in some doubt; see the notes after the results.", "values": {"mean_charges_e": {"Sc": 0.87, "Hf": -2.74, "In": -2.38}, "charges_of_unlike_sites_e": {"Sc1": 1.02, "Sc2": 0.93, "Sc3": 0.53, "Sc4": 0.96, "Sc5": 0.9, "In1": -2.42, "In2": -2.36}, "mean_basin_volumes_Å3": {"Sc": 17.0, "Hf": 45.4, "In": 40.5}, "electrons_outside_the_atoms_per_formula_unit": 0.57}, "structure": {"cell": {"a": 4.538, "c": 18.189}, "sites": [["Sc", "1a", 0, 0, 0], ["Sc", "1b", 0, 0, 0.5], ["Sc", "2g", 0, 0, 0.2544], ["Sc", "4i", 0, 0.5, 0.1253], ["Sc", "4i", 0, 0.5, 0.3757], ["Hf", "1c", 0.5, 0.5, 0], ["In", "1d", 0.5, 0.5, 0.5], ["In", "2h", 0.5, 0.5, 0.2518]], "relaxed_in": "r²SCAN", "starting_structure": "a calculated one from the Alexandria database"}, "ground_state": {"method": "r²SCAN", "program": "our DFT code", "energy_above_hull_meV_per_atom": 44, "magnetic_order": "ferromagnetic", "kind_of_order_is_decided_in_this_method": false}, "notes_on_the_results": {"notes": ["The density has maxima away from the nuclei, whose 0.57 electrons per formula unit belong to no atom.", "The remaining notes are on the crystal's structure and ground state.", "The magnetic order is undecided, since the lowest states are too close to rank with confidence."]}, "run_times": {"this_property": ["Our DFT code, r²SCAN single point with Bader charges (16 atoms, 576 k-points, spin-polarised): 90 s on 16 vCPUs (AMD EPYC)."]}}